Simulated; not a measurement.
{"formula": "In2UCl6", "space_group": "P2_1/c", "property": "effective masses", "method": {"name": "r²SCAN+U without spin–orbit coupling or phonons, as the bare bands' conductivity masses, averaged over each edge's carriers at 300 K", "program": "The DFT code and BoltzTraP2 26.3.1"}, "notes": ["A carrier's mass is the harmonic mean over directions.", "The distance to the next band is the least at one k-point, among the states within 0.1 eV of the edge.", "A density-of-states mass is that of one band with both spins which would hold as many carriers.", "The moments are held in their order, which a real crystal may have lost at 300 K. Another order, even of nearly the same energy, can halve or double a heavy mass.", "Values are capped at 50 mₑ. A heavier mass is only rough, and the interpolation's noise can make it far too light.", "These masses can depend strongly on the U, and with the same U two codes differed by a quarter in one of our tests. Real carriers in such a crystal may hop as small polarons, which are left out.", "In reality an actinide's 5f bands are much changed by spin–orbit coupling and by correlation, which are left out, so the figures for any edge that is made of them are only a rough guide.", "Coordinates of k are in the reciprocal axes of the conventional cell.", "The remaining notes are on the crystal's structure and ground state.", "The ground state's moments on uranium are the spins alone, without the orbital moments that spin–orbit coupling brings. The real moments on uranium, and their order, may be quite different, or they may vanish.", "In our tests on UO₂, CeO₂ and CeF₃, the gap in r²SCAN+U was about 1 to 3 eV too narrow (against the measured gaps in Chen and Kaltsoyannis, J. Phys. Chem. C 126, 11426, 2022; Lukens et al., Chemical Science, 2023; and Itoh et al., Journal of Luminescence, 2009).", "With spin–orbit coupling a gap in r²SCAN+U is usually too narrow, so it needn't be nearer the real one than the gap without.", "r²SCAN+U can choose the wrong magnetic order, or give one to a crystal that really has none."], "caution": "Some of these results are doubtful; see the notes after them.", "structure": {"cell": {"a": 7.235, "b": 8.608, "c": 11.749, "beta": 123.88}, "sites": [["In", "4e", 0.2808, 0.0917, 0.7547], ["U", "2a", 0, 0, 0], ["Cl", "4e", 0.132, 0.0502, 0.2554], ["Cl", "4e", 0.2345, 0.7435, 0.0714], ["Cl", "4e", 0.3522, 0.1487, 0.036]], "relaxed_in": "r²SCAN+U (U = 1 eV on uranium)", "starting_structure": "a calculated one from the Alexandria database"}, "values": {"electron_mass_mₑ": "over 50", "electron_masses_by_direction_mₑ": {"along b": "over 50", "along c": "over 50", "normal to the bc plane": "over 50"}, "electron_density_of_states_mass_mₑ": 18, "effective_density_of_conduction_states_at_300_K_per_cm3": 1.9e+21, "conduction_bottom_at": "Γ", "distance_to_the_next_conduction_band_of_its_spin_eV": 0.0, "distance_to_the_conduction_bottom_of_the_other_spin_eV": 0.87, "hole_mass_mₑ": 21, "hole_masses_by_direction_mₑ": {"along a": 10, "normal to the ab plane": 42, "along b": 43}, "hole_density_of_states_mass_mₑ": 8.9, "effective_density_of_valence_states_at_300_K_per_cm3": 6.6e+20, "valence_top_at": "zone-boundary point k = (0.5, 0, 0)", "distance_to_the_next_valence_band_of_its_spin_eV": 0.0, "distance_to_the_valence_top_of_the_other_spin_eV": 0.19}, "ground_state": {"method": "r²SCAN+U", "program": "dft", "energy_above_hull_meV_per_atom": 51, "magnetic_order": "ferromagnetic", "kind_of_order_is_decided_in_this_method": false}, "notes_on_the_results": {"notes": ["The conduction band comes within 0.02 eV of its bottom at the zone-boundary point k = (0.5, 0, 0) too.", "Electrons, whose edge lies at Γ: 100 mₑ along b, 140 along c and 600 normal to the bc plane, with a harmonic mean of 160. Their band comes within 0.02 eV of that edge at the zone-boundary point k = (0.5, 0, 0), where the gap counts as direct. Their density-of-states mass, that of one band with both spins which would hold as many carriers as all their valleys do, is 17.7 mₑ. At the edge's own wavevector, the next band of its spin lies 0.02 eV higher. Among the states within 0.1 eV of the edge, that vertical distance falls to zero. The other spin's edge lies about 0.87 eV higher.", "HSE06 puts the conduction bottom at zone-boundary point k = (0.5, 0.5, 0), so the electrons' masses may differ from these.", "HSE06 puts the valence top at zone-boundary point k = (0, 0.5, 0), so the holes' masses may differ from these.", "The remaining notes are on the crystal's structure and ground state.", "The crystal's relaxation moved far from the starting structure.", "The magnetic order is undecided, since the lowest states are too close to rank with confidence. The spins lie 7.2 Å or more apart and hardly couple, so they would be paramagnetic at all but the lowest temperatures."], "on_the_method": {"known_error": "We have no test on magnets or on bands as narrow as its electrons' and holes', whose masses depend strongly on the functional and the U, and whose real carriers often hop as small polarons."}}, "run_times": {"this_property": ["r²SCAN+U single point with band energies, 4 runs (18 atoms, 60 k-points, spin-polarised): from 83 s (bands at 33 k-points) to 4.5 min (bands at 320 k-points) on 16 vCPUs, summing to 10 min.", "BoltzTraP2, band interpolation and Boltzmann transport (18 atoms, 16 bands, 166 irreducible k-points): 7 s on 4 vCPUs (Intel Xeon).", "Together these used 2.7 vCPU-hours."]}}